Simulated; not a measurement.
{"formula": "C32H32Br2N4Pd", "space_group": "P-1", "property": "effective masses", "method": {"name": "r²SCAN+rVV10 without spin–orbit coupling or phonons, as the bare bands' conductivity masses, averaged over each edge's carriers at 300 K", "program": "The DFT code and BoltzTraP2 26.3.1"}, "notes": ["A carrier's mass is the harmonic mean over directions.", "The distance to the next band is the least at one k-point, among the states within 0.1 eV of the edge.", "A density-of-states mass gives the effective density of states at 300 K, and can lie under the conductivity mass where a band isn't parabolic.", "Values are capped at 50 mₑ. A heavier mass is only rough, and the interpolation's noise can make it far too light.", "Coordinates of k are in the reciprocal axes of the conventional cell.", "The remaining notes are on the crystal's structure and ground state.", "In a crystal of molecules, the gap in r²SCAN+rVV10 was typically 35 to 45% narrower than by G₀W₀ in our tests."], "caution": "The crystal's structure or ground state is in some doubt; see the notes after the results.", "structure": {"cell": {"a": 7.515, "b": 8.935, "c": 11.198, "alpha": 94.86, "beta": 98.6, "gamma": 96.75}, "sites": [["N", "2i", 0.0893, 0.141, 0.7512], ["N", "2i", 0.0937, 0.2057, 0.9576], ["H", "2i", 0.0227, 0.0388, 0.7627], ["H", "2i", 0.0363, 0.3658, 0.0902], ["H", "2i", 0.126, 0.6299, 0.5824], ["H", "2i", 0.0915, 0.2647, 0.2988], ["H", "2i", 0.1129, 0.5739, 0.2892], ["H", "2i", 0.2282, 0.7588, 0.2987], ["H", "2i", 0.2542, 0.3066, 0.1208], ["H", "2i", 0.2824, 0.4368, 0.6814], ["H", "2i", 0.2843, 0.6391, 0.4142], ["H", "2i", 0.3153, 0.6524, 0.1117], ["H", "2i", 0.3029, 0.1, 0.3904], ["H", "2i", 0.29, -0.049, 0.6857], ["H", "2i", 0.3864, 0.944, 0.551], ["H", "2i", 0.4239, 0.7014, 0.7511], ["H", "2i", 0.4364, 0.8075, 0.9621], ["H", "2i", 0.4675, 0.0898, 0.6702], ["Pd", "1a", 0, 0, 0], ["C", "2i", 0.0306, 0.6999, 0.5411], ["C", "2i", 0.0359, 0.7325, 0.422], ["C", "2i", 0.0896, 0.1773, 0.6297], ["C", "2i", 0.0915, 0.241, 0.3923], ["C", "2i", 0.1281, 0.2408, 0.8509], ["C", "2i", 0.1523, 0.3355, 0.0488], ["C", "2i", 0.1732, 0.6733, 0.3525], ["C", "2i", 0.2166, 0.3971, 0.8589], ["C", "2i", 0.2127, 0.1158, 0.5638], ["C", "2i", 0.2291, 0.4567, 0.98], ["C", "2i", 0.2112, 0.1487, 0.4441], ["C", "2i", 0.2875, 0.4832, 0.7746], ["C", "2i", 0.3069, 0.6043, 0.0185], ["C", "2i", 0.3454, 0.0195, 0.6205], ["C", "2i", 0.3665, 0.6312, 0.814], ["C", "2i", 0.3748, 0.6916, 0.9341], ["Br", "2i", 0.2867, 0.0008, 0.1369]], "relaxed_in": "r²SCAN+rVV10", "starting_structure": "a measured one from the Crystallography Open Database"}, "values": {"electron_mass_mₑ": 23, "electron_masses_by_direction_mₑ": {"along [110]": 8.1, "at 21° from [1−10]": "over 50", "at 19° from c": "over 50"}, "electron_density_of_states_mass_mₑ": 12, "effective_density_of_conduction_states_at_300_K_per_cm3": 1e+21, "conduction_bottom_at": "zone-boundary point k = (0, 0.5, −0.5)", "distance_to_the_next_conduction_band_eV": 0.5, "hole_mass_mₑ": 40, "hole_masses_by_direction_mₑ": {"at 9° from b": 25, "at 16° from a": 39, "at 5° from the normal to the ab plane": "over 50"}, "hole_density_of_states_mass_mₑ": 10, "effective_density_of_valence_states_at_300_K_per_cm3": 8.1e+20, "valence_top_at": "zone-boundary point k = (−0.5, 0.5, 0.5)", "distance_to_the_next_valence_band_eV": 0.17}, "ground_state": {"method": "r²SCAN+rVV10", "program": "dft", "energy_above_hull_meV_per_atom": 159, "magnetic_order": "none"}, "notes_on_the_results": {"notes": ["Electrons, whose edge lies at the zone-boundary point k = (0, 0.5, −0.5): 8.08 mₑ along [110], 180 at 21° from [1−10] and 550 at 19° from c, with a harmonic mean of 22.9. Their density-of-states mass, with all bands and valleys, is 11.6 mₑ. At the edge's own wavevector, the next band lies 0.65 eV higher. Among the states within 0.1 eV of the edge, that vertical distance falls to about 0.50 eV.", "Holes, whose edge lies at the zone-boundary point k = (−0.5, 0.5, 0.5): 25.4 mₑ at 9° from b, 38.8 at 16° from a and 96 at 5° from the normal to the ab plane, with a harmonic mean of 39.7. Their density-of-states mass, with all bands and valleys, is 10.2 mₑ. At the edge's own wavevector, the next band lies 0.20 eV lower. Among the states within 0.1 eV of the edge, that vertical distance falls to about 0.17 eV.", "The remaining notes are on the crystal's structure and ground state.", "The crystal's relaxation moved far from the starting structure."], "on_the_method": {"known_error": "We have no test on crystals of molecules or on bands as narrow as its electrons' and holes', whose masses depend strongly on the functional, and whose real carriers often hop as small polarons."}}, "run_times": {"this_property": ["r²SCAN+rVV10 single point with band energies, 4 runs (71 atoms, 12 k-points): from 30 s (bands at 42 k-points) to 2.7 min (bands at 320 k-points) on 16 vCPUs, summing to 5.4 min.", "BoltzTraP2, band interpolation and Boltzmann transport (71 atoms, 3 bands, 161 irreducible k-points): 3 s on 4 vCPUs (AMD EPYC).", "Together these used 86 vCPU-minutes."]}}